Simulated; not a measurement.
{"formula": "BaNi2F6", "space_group": "P-31m", "property": "band gap and magnetic moments under pressure", "method": {"name": "r²SCAN+U (U = 2.4 eV on Ni), from cells of slightly less and more volume with the shape and atoms relaxed, at 0 K", "program": "dft", "known_error": "In our tests of r²SCAN on nine mostly stiff crystals without moments, the gap's dE/d ln V was on average 1.0 eV from the measured one and its dE/dP 7 meV per GPa, though a soft crystal's error per GPa can be many times that, and those tests say nothing of a magnet's slopes."}, "notes": ["The remaining notes are on the crystal's structure and ground state.", "In our tests on five chlorides and bromides, the gap in r²SCAN with a U was up to 1.5 eV too narrow. We have tested no fluoride, whose gap may be several eV too narrow.", "r²SCAN+U can choose the wrong magnetic order, or give one to a crystal that really has none."], "caution": "Some of these results are doubtful; see the notes after them.", "structure": {"cell": {"a": 5.306, "c": 5.609}, "sites": [["Ba", "1a", 0, 0, 0], ["Ni", "2d", "1/3", "2/3", 0.5], ["F", "6k", 0.3744, 0, 0.2998]], "relaxed_in": "r²SCAN+U (U = 2.4 eV on Ni)", "starting_structure": "a calculated one from the Alexandria database"}, "values": {"gap_slope_with_pressure_meV_per_GPa": 1.2, "gap_slope_with_log_volume_eV": -0.09, "least_direct_gap_slope_with_log_volume_eV": -0.33, "log_moment_slope_with_log_volume": -0.01, "hydrostatic_bulk_modulus_GPa": 71.6}, "ground_state": {"method": "r²SCAN+U", "program": "dft", "energy_above_hull_meV_per_atom": 28, "band_gap_eV": 5.08, "magnetic_order": "ferromagnetic", "kind_of_order_is_decided_in_this_method": false}, "notes_on_the_results": {"notes": ["With 2% less and more volume (steps of 0.02 in ln V), and the shape and atoms relaxed, in the same magnetic order, the pressure changes by +1.50 and −1.37 GPa, which is a bulk modulus of 71.6 GPa. Each 1% of volume changes a by 0.29% and c by 0.43%.", "The r²SCAN+U gap changes by +1 meV when squeezed and by −3 meV when stretched, so dE/d ln V is −0.09 eV and dE/dP is 1.2 meV per GPa. The two sides differ, so that slope is rough.", "The least direct gap changes by +6 meV when squeezed and by −8 meV when stretched, so its dE/d ln V is −0.33 eV and its dE/dP is 4.7 meV per GPa.", "The integral of the spin density's size, which is 0.45 μB per atom, changes by +0.02% when squeezed and by −0.02% when stretched, so d ln m/d ln V is −0.01. The net moment doesn't change.", "A slope of under 1 eV in the volume is within the method's error, so even its sign is unsure.", "The remaining notes are on the crystal's structure and ground state.", "The magnetic order is undecided, since the lowest states are too close to rank with confidence.", "The gap depends on the order: in r²SCAN+U and on the same k-points, another state, with opposed spins and no net moment, has a gap that is 0.09 eV wider."]}, "run_times": {"this_property": ["r²SCAN+U relaxation in a fixed cell, 5 runs (9 atoms, 7×7×7 k-mesh, spin-polarised): from 5 s (1 step) to 15 s (4 steps) on 16 vCPUs (AMD EPYC), summing to 51 s.", "r²SCAN+U single point with band energies (9 atoms, 7×7×7 k-mesh, bands at 42 k-points, spin-polarised): 18 s on 4 vCPUs (AMD EPYC).", "r²SCAN+U single point with band energies, 2 runs (9 atoms, 7×7×7 k-mesh, bands at 42 k-points, spin-polarised): 10 to 12 s each on 16 vCPUs (AMD EPYC).", "Together these used 21 vCPU-minutes."]}}